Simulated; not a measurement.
{"formula": "MnCu6Au2", "space_group": "C2/m", "property": "orbital make-up of the electronic states", "method": {"name": "r²SCAN, with Löwdin's projections of the states", "program": "our DFT code", "known_error": "In our tests on 61 crystals, our DFT code and VASP agreed within 0.05 eV on a centre and 1 point on a share nine times in ten, but another choice of orbitals often changes a share by 10 to 60% of itself, and typically moves a centre by 0.1 eV, or by 0.3 for an early metal's d and 0.7 for a metal's p."}, "notes": ["Our DFT code projects the states on free atoms' orbitals, made orthogonal by Löwdin's method, and our own script averages over energy, so counts and shares are approximate.", "A shell's centre is the mean energy of the middle 80% of its filled states, over all its element's atoms, and its marks are the means around their 10% and 90% points. Its count includes its share of the bonds, so a formally empty shell has one too.", "Energies are from the Fermi level, and states are counted down to −12 eV. A shell may have gaps between its marks, so its centre is a mean and needn't be a level. Weight in a distant band can pull a mark far out, and the centre too.", "Densities of states are of both spins, and are converged to about 5%, except beside narrow peaks and in dips. Those at the Fermi level are averaged over about 0.1 eV, so beside a steep edge they take in its tail.", "These states are calculated without spin–orbit coupling, which would split Au 5d.", "The remaining notes are on the crystal's structure and ground state.", "r²SCAN can give a metal moments that are too large, or that the real one lacks, and can choose the wrong order."], "caution": "Some of these results are doubtful; see the notes after them.", "structure": {"cell": {"a": 11.308, "b": 3.687, "c": 6.034, "beta": 108.3}, "sites": [["Mn", "2b", 0, 0.5, 0], ["Cu", "4i", 0.1737, 0, 0.9991], ["Cu", "4i", 0.2731, 0, 0.6739], ["Cu", "4i", 0.3795, 0, 0.3208], ["Au", "4i", 0.0593, 0, 0.3318]], "relaxed_in": "r²SCAN", "starting_structure": "a calculated one from the Alexandria database"}, "values": {"filled_shells": {"Mn 3d": {"electrons_per_atom": 5.5, "centre_eV": -3.37, "lower_mark_eV": -5.7, "upper_mark_eV": -1.6}, "Cu 3d": {"electrons_per_atom": 9.8, "centre_eV": -2.86, "lower_mark_eV": -4.4, "upper_mark_eV": -1.8}, "Au 5d": {"electrons_per_atom": 9.7, "centre_eV": -5.28, "lower_mark_eV": -6.6, "upper_mark_eV": -2.6}}, "states_at_the_fermi_level_per_eV_per_atom": 0.32, "mean_states_per_eV_per_atom_in_ranges_from_the_fermi_level": {"−1.5 to 0 eV": 0.35, "−0.3 to 0 eV": 0.34, "0 to 0.3 eV": 0.32, "0 to 1.5 eV": 0.32}, "shares_at_the_fermi_level_percent": {"Cu 3d": 21, "Mn 3d": 13, "Au 5d": 5, "the rest": 61}, "states_at_the_fermi_level_per_eV_per_atom_of_its_element": {"Mn 3d": 0.37, "Cu 3d": 0.1, "Au 5d": 0.077}}, "ground_state": {"method": "r²SCAN", "program": "our DFT code", "energy_above_hull_meV_per_atom": 40, "magnetic_order": "antiferromagnetic"}, "notes_on_the_results": {"notes": ["Within 1.5 eV of the Fermi level the density of states, per eV and atom and averaged over about 0.1 eV, is highest (0.61) at the upper end of that range. Within 1.5 eV of the Fermi level it is lowest (0.23) at +0.80 eV.", "The rest of the states lies in shells that aren't named, such as most elements' outer s, or in no orbital, as between the atoms. At the Fermi level it is so large that the named shells are a poor description. Most metals' empty p shells aren't projected on, so their neighbours' counts and shares take in part of that weight."]}, "run_times": {"this_property": ["Our DFT code, r²SCAN single point with density of states (18 atoms, 240 k-points, 1,188-point k-mesh for the density of states, spin-polarised): 9.4 min on 16 vCPUs (Intel Xeon)."]}}